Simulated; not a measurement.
{"formula": "ZrNiRhIr", "space_group": "Pmmm", "property": "optical response and colour of a metal", "method": {"name": "r²SCAN", "program": "dft", "known_error": "In our tests on 21 metals, its reflectance near 633 nm missed the measured one by 4 percentage points in the median, but by 19 to 28 in copper, TiN and AuAl₂, and in an earlier test by 38 in VN."}, "notes": ["The spectrum is that of independent particles, without local fields or spin–orbit coupling. The free electrons' damping isn't calculated, but taken as 0.1 eV. The transitions between bands are smeared by 0.1 eV, and their lifetimes, which would smooth peaks and dips, are left out.", "A reflectance is a flat surface's at normal incidence, and the colour is that of its mirror reflection in daylight. They and ε are means over polarisations. The film is free-standing and has that mean ε, and the sunlight is AM1.5G. The sphere is far smaller than the wavelength, and a value for a range is a mean over photon energy. The dip is the lowest clear local minimum from 390 to 750 nm, and its place is only rough.", "These are the figures of the magnetic order that is given, and can change much with that order. The plasma energy and colour can be far off if the moments are false.", "The lowest plasmon is taken as the first energy at which ε₁ rises through zero with an ε₂ under 2, or under 5 if that zero is sharp. The strongest peak of energy loss can lie far higher. Over 8 eV ε₁ often grazes zero, so the plasmon can be many eV wide, and another zero could have counted. Its energy hasn't been tested against measurement."], "caution": "The crystal's structure or ground state is in some doubt; see the notes after the results.", "values": {"unscreened_plasma_energy_of_free_electrons_eV": 5.13, "least_unscreened_plasma_energy_over_polarisations_eV": 4.65, "polarisation_of_plasmon_and_onset": "along b", "lowest_plasmon_eV": 9.39, "interband_onset_eV": null, "reflectance_percent": {"450 nm": 62, "550 nm": 56, "633 nm": 51, "650 nm": 49}, "permittivity_at_633_nm": {"ε1": 15, "ε2": 21}, "dip_in_reflectance": {"wavelength_nm": 670, "reflectance_percent": 48}, "interband_ε2": {"0.5 eV": 33, "0.75 eV": 41, "1 eV": 40, "1.25 eV": 34, "1.5 eV": 24, "2 eV": 22, "3 eV": 25, "5 eV": 10}, "colour_CIELAB": {"L*": 79, "a*": -2, "b*": -5, "C*": 6}, "sunlight_absorbed_by_an_opaque_piece_percent": 40, "daylight_through_a_10_nm_film_percent": 14, "width_of_hyperbolic_range_eV": 0.0, "absorption_of_a_small_sphere_in_water_um2_per_um3": {"400 to 700 nm": 8.1, "700 to 1350 nm": 4.8}, "mean_interband_ε2_from_800_to_2500_nm": 36}, "structure": {"cell": {"a": 3.784, "b": 3.908, "c": 3.951}, "sites": [["Zr", "1a", 0, 0, 0], ["Ni", "1g", 0, 0.5, 0.5], ["Rh", "1f", 0.5, 0.5, 0], ["Ir", "1d", 0.5, 0, 0.5]], "relaxed_in": "r²SCAN", "starting_structure": "a calculated one from the Alexandria database"}, "ground_state": {"method": "r²SCAN", "program": "dft", "energy_above_hull_meV_per_atom": 16, "magnetic_order": "ferromagnetic", "kind_of_order_is_decided_in_this_method": false}, "notes_on_the_results": {"notes": ["The free electrons' plasma energy is 5.13 eV (4.6 along a, 5.6 along b and 5.1 along c). The plasmon is given for light polarised along b, where the crystal conducts best. That polarisation's ε₁ first rises through zero at 1.72 eV, but with an ε₂ of 21 that is too damped to count as a plasmon. The lowest zero that is sharp, or has little loss, is the plasmon at 9.39 eV.", "Up to 8 eV, the mean ε₂ of the transitions between bands has local peaks of 42 at 0.8 eV and 36 at 2.6 eV. For light polarised along b, the ε₂ of the transitions between bands is already over 1 at 0.3 eV, the lowest energy that is looked at, so no onset is given. A clear window, in which it stays under 1 just above the plasmon, is looked for only where the plasmon lies under 5 eV.", "At 633 nm, depending on the polarisation, it reflects 51% along a, 51% along b and 49% along c, a contrast of 2 points.", "Between 0.5 and 5 eV, a small sphere of it in water absorbs with its most prominent peak at 1.72 eV, where its cross-section for each volume is 7.7 μm² per μm³ and ε is 1.6 + 18i for the polarisation that absorbs most. By 5 eV that cross-section has risen further, to 46. The sphere's plasmon needs ε₁ near −3.5 and a small ε₂.", "From 0.76 eV to 1.71 eV, ε₁ is negative for one polarisation and positive for another, and that is the widest of several such stretches. But to count as hyperbolic it has to be larger in size than ε₂ in both, and no such range is 0.05 eV wide. Within that stretch it comes nearest at 1.00 eV, where ε is 11 + 33i along a, −14 + 45i along b and −5.2 + 50i along c.", "The remaining notes are on the crystal's structure and ground state.", "The magnetic order is undecided, since the lowest states are too close to rank with confidence. DFT often gives a metal weak moments that the real one lacks, so this one's may not be real."]}, "run_times": {"this_property": ["r²SCAN single point with independent-particle optics (4 atoms, 3,456 k-points, 72 bands, k·p interpolation between the k-points, spin-polarised): 89 s on 16 vCPUs (AMD EPYC)."]}}